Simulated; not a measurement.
{"formula": "Sr2ZnRhO6", "space_group": "I4/m", "property": "magnetocrystalline anisotropy and orbital moments", "method": {"name": "r²SCAN with spin–orbit coupling, in the projected form, by second variation", "program": "dft", "known_error": "Our tests hardly cover such a crystal, and so don't give its error. r²SCAN has no unique form for spins that can tilt. On 60 random magnets with small cells, in the DFT code but with older PAW data and coarser k-meshes, the spin–orbit part in its multicollinear form, which we trust less, differed from the projected form's by a median of 21%, and had the other sign for 6. In the projected form, second variation came within 10% of self-consistent runs for 56 of the 58 of those that had both."}, "notes": ["With 4d and 5d ions we have set three insulators against measurements, whose sizes are uncertain by a factor of two or three. For SrRu₂O₆ and NaOsO₃ r²SCAN gave the measured easy axis, but a smaller size, by up to about five times, or fifteen with canting left out. For (NH₄)₂ReF₆, with rubidium standing in for its ammonium, it gave about twice the size that a powder's susceptibility suggests, and the other sign.", "The anisotropy is for 0 K, and includes the dipolar energy. We haven't tested the orbital moments against measurements.", "An element's sites are numbered as they come in the structure.", "The remaining notes are on the crystal's structure and ground state.", "r²SCAN can choose the wrong magnetic order, or give one to a crystal that really has none."], "caution": "The crystal's structure or ground state is in some doubt; see the notes after the results.", "values": {"anisotropy_constant_MJ_per_m3": 0.22, "anisotropy_energy_meV_per_magnetic_atom": 0.17, "easy_axis": "c", "direction_is_clear_of_the_known_error": null, "orbital_moments_μB": {"spins along c": {"Rh": 0.01, "O2": 0.009, "O1": -0.003}, "spins along [110]": {"Rh": 0.013, "O2": 0.004, "O1": 0.009}}}, "structure": {"cell": {"a": 5.522, "c": 8.014}, "sites": [["Sr", "4d", 0, 0.5, 0.25], ["Zn", "2a", 0, 0, 0], ["Rh", "2b", 0, 0, 0.5], ["O", "4e", 0, 0, 0.2591], ["O", "8h", 0.2153, 0.2998, 0]], "relaxed_in": "r²SCAN", "starting_structure": "a calculated one from the Open Quantum Materials Database"}, "ground_state": {"method": "r²SCAN", "program": "dft", "energy_above_hull_meV_per_atom": 0, "magnetic_order": "antiferromagnetic"}, "notes_on_the_results": {"notes": ["In the calculated order, spins are parallel out to 5.52 Å, and opposed in all of the Rh–Rh pairs at 5.59 Å and in none at 7.81 Å. The real crystal's pattern can be another.", "These values may be far off, even in sign, since it is an insulator whose Rh has a d orbital of the minority spin that is 56% full.", "Spin–orbit coupling is added to the collinear state by second variation. In r²SCAN the spin moments within atomic spheres are Rh ±1.24, O2 ±0.19, O1 ±0.15 μB. Without spin–orbit coupling, and on a rough k-mesh, the gap is about 0.5 eV.", "The easiest direction comes out as c. Spins along [110] cost 0.168 meV per magnetic atom more, and along [1 −1 0], the hardest, 0.169. The barrier between the first two is K = 0.221 MJ/m³, to within about 0.001 from the k-points and their smearing. In our tests on insulators semilocal functionals have missed by as much as this K, so which direction is easiest is in some doubt.", "In meV per magnetic atom, the energy along [110] less that along c is made of +0.184 from spin–orbit coupling in second variation and −0.016 from the dipolar fields between the atoms (without a sample's shape). Half the change in each element's spin–orbit energy is Sr +0.022, Zn −0.005, Rh +0.129, O +0.012. That splits what two elements cause together equally between them, and would add up to the first part if second order were exact.", "Orbital moments are means over a site's atoms, projected on orthogonalised (Löwdin) atomic orbitals, in second variation, and positive where parallel to the atom's spin.", "The dipolar part is summed over the spin density of the run without spin–orbit coupling. It leaves out each atom's field on itself, taking an atom to be all the points that lie nearest to it. With touching spheres as the atoms, it would be −0.015 meV per magnetic atom, in place of −0.016.", "In its projected form, r²SCAN sees the spin density only along the direction that is being tested, so a tilt of the spins away from that direction has no exchange field.", "The finest k-mesh has 512 points, with a smearing of 0.05 eV. The directions are compared by their free energies at that smearing. The PAW data and the cutoff, of 594 eV, are the defaults of the DFT code.", "The remaining notes are on the crystal's structure and ground state.", "The crystal's relaxation began in space group P-1 with 10 atoms in the primitive cell, and ended within 0.03 Å of the higher symmetry of space group I4/m.", "Without a U, the gap in r²SCAN of a compound with moments on an open d shell can be several times too narrow.", "The ground state leaves out spin–orbit coupling, which is strong on Rh, and can change or remove the moments, and with them the order and any gap."]}, "run_times": {"this_property": ["r²SCAN single point (20 atoms, 64 k-points, spin-polarised): 24 s on 8 vCPUs (Intel Xeon).", "NumPy and SciPy, dipolar sum over the spin density: 8 s on 8 vCPUs (Intel Xeon).", "r²SCAN single point with force-theorem magnetic anisotropy, continued from the converged state, 2 runs (20 atoms, 64 k-points, spin-polarised): 88 s and 5.8 min (512-point k-mesh for the non-self-consistent bands) on 8 vCPUs (Intel Xeon).", "Together these used 63 vCPU-minutes."]}}